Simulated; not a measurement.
{"formula": "SrLaMgTaO6", "space_group": "Pc", "property": "orbital make-up of the electronic states", "method": {"name": "r²SCAN, with Löwdin's projections of the states", "program": "our DFT code", "known_error": "In our tests on 61 crystals, our DFT code and VASP agreed within 0.05 eV on a centre and 1 point on a share nine times in ten, but another choice of orbitals often changes a share by 10 to 60% of itself, and typically moves a centre by 0.1 eV, or by 0.3 for an early metal's d and 0.7 for a metal's p."}, "notes": ["Our DFT code projects the states on free atoms' orbitals, made orthogonal by Löwdin's method, and our own script averages over energy, so counts and shares are approximate.", "A shell's centre is the mean energy of the middle 80% of its filled states, over all its element's atoms, and its marks are the means around their 10% and 90% points. Its count includes its share of the bonds, so a formally empty shell has one too.", "What a shell has below the lowest energy that is counted, as in the 2s bands of N, O and F, is left out, so its count can be short.", "Energies are from the valence-band top, and states are counted down to −12 eV. A shell may have gaps between its marks, so its centre is a mean and needn't be a level. Weight in a distant band can pull a mark far out, and the centre too.", "The shares of the highest filled and the lowest empty state are means over any states that are degenerate with them. Those within 0.3 eV can differ, since a flatter band nearby can outweigh that state.", "The rest of the states lies in shells that aren't named, such as most elements' outer s, or in no orbital, as between the atoms. Most metals' empty p shells aren't projected on, so their neighbours' counts and shares take in part of that weight.", "The empty d shell of Sr is projected on for the shares, and not for the counts.", "The d shells of Sr and La are wide enough to take in part of the neighbours' states, so their weight in the filled states can be too high.", "The f shell of La is empty in the free atom, so its count is mixed in from other states, and its weight in the filled states depends much on the projection.", "r²SCAN puts the empty f levels of La too low, so their share of the lowest empty states can be too high.", "These states are calculated without spin–orbit coupling, which would split Ta 5d.", "The remaining notes are on the crystal's structure and ground state.", "In a wide-gap oxide of Ti, V, Nb, Ta, Mo or W, the gap in r²SCAN is typically 0 to 15% below the measured edge of absorption, by our tests."], "values": {"filled_shells": {"La 5d": {"electrons_per_atom": 1.2, "centre_eV": -2.31, "lower_mark_eV": -3.8, "upper_mark_eV": -0.7}, "La 4f": {"electrons_per_atom": 0.2, "centre_eV": -1.34, "lower_mark_eV": -3.2, "upper_mark_eV": -0.3}, "Ta 5d": {"electrons_per_atom": 2.3, "centre_eV": -3.19, "lower_mark_eV": -4.0, "upper_mark_eV": -2.2}, "O 2p": {"electrons_per_atom": 5.0, "centre_eV": -1.68, "lower_mark_eV": -3.6, "upper_mark_eV": -0.3}}, "shares_within_0.3_eV_of_the_valence_band_top_percent": {"O 2p": 95, "Sr 4d": 1, "La 5d": 1, "La 4f": 1, "the rest": 2}, "shares_within_0.3_eV_of_the_conduction_band_bottom_percent": {"Ta 5d": 47, "La 4f": 24, "O 2p": 13, "La 5d": 10, "Sr 4d": 2, "the rest": 4}, "shares_of_the_highest_filled_state_percent": {"O 2p": 96, "Sr 4d": 1, "the rest": 2}, "shares_of_the_lowest_empty_state_percent": {"Ta 5d": 49, "La 4f": 21, "O 2p": 13, "La 5d": 10, "Sr 4d": 2, "the rest": 5}}, "structure": {"cell": {"a": 5.629, "b": 5.666, "c": 9.751, "beta": 125.24}, "sites": [["Sr", "2a", 0, 0.2248, 0], ["La", "2a", 0.4856, 0.2854, 0.4982], ["Mg", "2a", 0.2448, 0.248, 0.7501], ["Ta", "2a", 0.7448, 0.247, 0.2497], ["O", "2a", 0.0004, 0.4804, 0.7882], ["O", "2a", 0.068, 0.0427, 0.2914], ["O", "2a", 0.4407, 0.4652, 0.2169], ["O", "2a", 0.5013, 0.0345, 0.7092], ["O", "2a", 0.5651, 0.2691, 0.0067], ["O", "2a", 0.9074, 0.2355, 0.4943]], "relaxed_in": "r²SCAN", "starting_structure": "a calculated one from the Materials Project"}, "ground_state": {"method": "r²SCAN", "program": "our DFT code", "energy_above_hull_meV_per_atom": 0, "magnetic_order": "none"}, "run_times": {"this_property": ["Our DFT code, r²SCAN single point with density of states, 2 runs (20 atoms, 100 k-points, 700-point k-mesh for the density of states): 84 to 99 s each on 16 vCPUs (AMD EPYC).", "Of these, the runs added for the analysis of the shells (methods run: r²SCAN) used 26 vCPU-minutes.", "Of these, the runs added for the analysis of the band edges (methods run: r²SCAN) used 22 vCPU-minutes.", "A calculation may also rest on runs that weren't added for it."]}}